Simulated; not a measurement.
{"formula": "Ca2Au5Zn5", "space_group": "Pmmm", "property": "optical response and colour of a metal", "method": {"name": "r²SCAN", "program": "dft", "known_error": "In our tests on 21 metals, its reflectance near 633 nm missed the measured one by 4 percentage points in the median, but by 19 to 28 in copper, TiN and AuAl₂, and in an earlier test by 38 in VN."}, "notes": ["The spectrum is that of independent particles, without local fields or spin–orbit coupling. The free electrons' damping isn't calculated, but taken as 0.1 eV. The transitions between bands are smeared by 0.1 eV, and their lifetimes, which would smooth peaks and dips, are left out.", "A reflectance is a flat surface's at normal incidence, and the colour is that of its mirror reflection in daylight. They and ε are means over polarisations. The film is free-standing and has that mean ε, and the sunlight is AM1.5G. The sphere is far smaller than the wavelength, and a value for a range is a mean over photon energy.", "r²SCAN puts the filled d bands of Au too high, so any transitions from them begin too low, in a true metal by some tenths of an eV.", "The lowest plasmon is taken as the first energy at which ε₁ rises through zero with an ε₂ under 2, or under 5 if that zero is sharp. The strongest peak of energy loss can lie far higher. Over 8 eV ε₁ often grazes zero, so the plasmon can be many eV wide, and another zero could have counted. Its energy hasn't been tested against measurement."], "values": {"unscreened_plasma_energy_of_free_electrons_eV": 6.4, "least_unscreened_plasma_energy_over_polarisations_eV": 5.47, "polarisation_of_plasmon_and_onset": "along a", "lowest_plasmon_eV": 8.03, "interband_onset_eV": null, "reflectance_percent": {"450 nm": 62, "550 nm": 72, "633 nm": 77, "650 nm": 77}, "permittivity_at_633_nm": {"ε1": -14, "ε2": 9.3}, "interband_ε2": {"0.5 eV": 76, "0.75 eV": 45, "1 eV": 30, "1.25 eV": 17, "1.5 eV": 12, "2 eV": 8.4, "3 eV": 4.7, "5 eV": 6.1}, "plasmonic_quality_−ε1/ε2_at_633_nm": 1.5, "colour_CIELAB": {"L*": 88, "a*": 0, "b*": 9, "C*": 9}, "sunlight_absorbed_by_an_opaque_piece_percent": 23, "daylight_through_a_10_nm_film_percent": 40, "width_of_hyperbolic_range_eV": 0.0, "absorption_of_a_small_sphere_in_water_um2_per_um3": {"400 to 700 nm": 31, "700 to 1350 nm": 2.7}, "mean_interband_ε2_from_800_to_2500_nm": 32}, "structure": {"cell": {"a": 4.4, "b": 5.325, "c": 9.563}, "sites": [["Ca", "1a", 0, 0, 0], ["Ca", "1g", 0, 0.5, 0.5], ["Au", "1d", 0.5, 0, 0.5], ["Au", "2q", 0, 0, 0.3158], ["Au", "2r", 0, 0.5, 0.1654], ["Zn", "1f", 0.5, 0.5, 0], ["Zn", "4v", 0.5, 0.2516, 0.2492]], "relaxed_in": "r²SCAN", "starting_structure": "a calculated one from the Alexandria database"}, "ground_state": {"method": "r²SCAN", "program": "dft", "energy_above_hull_meV_per_atom": 17, "magnetic_order": "none"}, "notes_on_the_results": {"notes": ["The free electrons' plasma energy is 6.40 eV (7.7 along a, 5.8 along b and 5.5 along c). The plasmon is given for light polarised along a, where the crystal conducts best. With the transitions between bands, the lowest plasmon lies at 8.03 eV, where that polarisation's ε₁ rises through zero and ε₂, with the free electrons' part, is 1.9.", "Up to 8 eV, the mean ε₂ of the transitions between bands has a local peak of 6.7 at 4.7 eV. For light polarised along a, the ε₂ of the transitions between bands is already over 1 at 0.3 eV, the lowest energy that is looked at, so no onset is given. A clear window, in which it stays under 1 just above the plasmon, is looked for only where the plasmon lies under 5 eV.", "At 633 nm, by axis, ε is −18 + 6.1i along a, −11 + 12i along b and −13 + 10i along c. Depending on the polarisation, it reflects 87% along a, 69% along b and 74% along c, a contrast of 17 points by the unrounded values.", "Between 0.5 and 5 eV, a small sphere of it in water absorbs with its most prominent peak at 3.60 eV, where its cross-section for each volume is 67 μm² per μm³ and ε is −3.1 + 4.3i for the polarisation that absorbs most. The sphere's plasmon needs ε₁ near −3.5 and a small ε₂.", "From 3.74 eV to 4.91 eV, ε₁ is negative for one polarisation and positive for another, and that is the widest of several such stretches. But to count as hyperbolic it has to be larger in size than ε₂ in both, and no such range is 0.05 eV wide. Within that stretch it comes nearest at 4.13 eV, where ε is −1.0 + 4.9i along a, 1.1 + 5.3i along b and 0.16 + 6.2i along c."]}, "run_times": {"this_property": ["r²SCAN single point with independent-particle optics (12 atoms, 252 k-points, 126-point k-mesh for the optics, 166 bands, k·p interpolation between the k-points): 1.9 min on 4 vCPUs (AMD EPYC)."]}}